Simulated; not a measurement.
{"formula": "Zr6RhZn5", "space_group": "Immm", "property": "relaxed structure and formation energy", "method": {"name": "r²SCAN", "program": "dft", "known_error": "On alloys and other crystals with few anions or none in our tests, it missed measured formation enthalpies by 0.05 eV per atom and volumes by 1.5% on average. Its competing phases and elements may have used any of our builds. Put on one zero, their energies agreed within 0.13 meV per atom in nine of ten, but about one magnetic run in fifty ended in another state."}, "notes": ["A learned potential took the relaxation's first steps, and DFT finished it. No distortion of lower symmetry was looked for, except any that an order of spins or orbitals brings, so the crystal may be unstable against one.", "The hull is built from a list of measured and predicted phases of these elements, in the same method. Most of those were relaxed by a learned potential and then loosely by DFT, which in a few left the potential's cell as it was.", "In our tests the cohesive energies of 22 transition metals missed by 0.4 eV per atom on average, and a compound carries its elements' errors in proportion.", "The states at the Fermi level are averaged over about 0.1 eV.", "A label such as Zr1 counts that element's sites, in the structure's order.", "The formation energy is relative to ω-Zr (lower in r²SCAN than its usual form), fcc Rh and hcp Zn.", "Our list of phases has no other structure of this formula, so none was compared.", "This is the lowest state found from seven collinear starts."], "structure": {"cell": {"a": 4.686, "b": 6.609, "c": 14.143}, "sites": [["Zr", "4g", 0, 0.2474, 0], ["Zr", "8l", 0, 0.2512, 0.3344], ["Rh", "2b", 0, 0.5, 0.5], ["Zn", "2c", 0.5, 0.5, 0], ["Zn", "4i", 0, 0, 0.1697], ["Zn", "4j", 0.5, 0, 0.3328]], "relaxed_in": "r²SCAN", "before_relaxation": {"source": "a calculated one from the Alexandria database", "space_group": "Immm", "cell": {"a": 4.722, "b": 6.631, "c": 14.234}, "sites": [["Zr", "4g", 0, 0.2478, 0], ["Zr", "8l", 0, 0.2512, 0.3345], ["Rh", "2b", 0, 0.5, 0.5], ["Zn", "2c", 0.5, 0.5, 0], ["Zn", "4i", 0, 0, 0.1696], ["Zn", "4j", 0.5, 0, 0.3328]]}}, "values": {"formation_energy_eV_per_atom": -0.37, "energy_above_hull_meV_per_atom": 44, "cohesive_energy_eV_per_atom": 4.28, "band_gap_eV": 0.0, "states_at_fermi_level_per_eV_per_atom": 0.6, "unenhanced_sommerfeld_coefficient_mJ_per_K2_per_mol_of_atoms": 1.42, "density_g_per_cm3": 7.41, "volume_Å3_per_atom": 18.25, "magnetic_order": "none", "dimensions_of_bonding": 3, "is_polar": false, "nearest_neighbours_Å": {"Zr–Rh": 2.86, "Zr–Zn": 2.86}, "neighbours": {"Zr1": "2 Rh at 2.86 Å, 6 Zn (2 at 2.88, 2 at 2.89 and 2 at 2.90 Å) and 6 Zr (1 at 3.27, 4 at 3.31 and 1 at 3.34 Å)", "Zr2": "7 Zn (3 at 2.86, 3 at 2.87 and 1 at 2.88 Å), 1 Rh at 2.86 Å and 6 Zr at 3.29 to 3.34 Å", "Rh": "8 Zr at 2.86 Å and 6 Zn (2 at 3.30 and 4 at 3.35 Å)", "Zn1": "8 Zr (4 at 2.87 and 4 at 2.88 Å), 2 Rh at 3.30 Å and 4 Zn at 3.33 Å", "Zn2": "8 Zr (6 at 2.86 and 2 at 2.90 Å), 4 Zn (2 at 3.29 and 2 at 3.30 Å) and 2 Rh at 3.35 Å", "Zn3": "8 Zr (4 at 2.87, 2 at 2.88 and 2 at 2.89 Å) and 6 Zn (2 at 3.29, 2 at 3.30 and 2 at 3.33 Å)"}, "lowest_mixture_of_other_formulas": [{"formula": "ZrZn", "space_group": "Pm-3m", "share_of_atoms": 0.833, "formation_energy_eV_per_atom": -0.322, "structure_is_from": "the Materials Project"}, {"formula": "ZrRh", "space_group": "Pnma", "share_of_atoms": 0.167, "formation_energy_eV_per_atom": -0.871, "structure_is_from": "the Materials Project"}], "energy_above_that_mixture_meV_per_atom": 44}, "run_times": {"relaxation_and_ground_state": ["The learned potential PET-MAD, first guess at the structure, which DFT may not use (12 atoms): 11 s on 4 vCPUs (Intel Xeon).", "r²SCAN single point, 7 runs (12 atoms): from 17 s (144 k-points, light settings) to 40 s (144 k-points, spin-polarised, light settings) on 4 vCPUs (Intel Xeon), summing to 3.7 min.", "r²SCAN single point, 7 runs: from 6 s (12 atoms, 432 k-points) to 59 s (12 atoms, 432 k-points, spin-polarised) on 16 vCPUs, summing to 3.9 min.", "r²SCAN relaxation, 2 runs (12 atoms, 200 k-points, spin-polarised): 16 s (5 steps) and 53 s (6 steps) on 16 vCPUs.", "r²SCAN single point with band energies (12 atoms, 192 k-points, bands at 175 k-points): 17 s on 16 vCPUs (Intel Xeon).", "Together these used 1.7 vCPU-hours."]}}